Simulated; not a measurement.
{"material": "CoSi on AlSb(110)", "family": "semiconductors under one contact", "design": {"semiconductor": "AlSb", "face": "(110)", "contact": "CoSi"}, "name": "CoSi on AlSb(110)", "semiconductor": "AlSb", "semiconductor_face": "(110)", "contact": "CoSi", "contact_structure": "FeSi type", "contact_space_group": "P2_13", "spin": "none, so any magnetic order is left out", "terminating_element": null, "segregated_element": null, "method": "Periodic cells of alternating semiconductor and contact, each with two interfaces and its own orientation of the contact, which takes the strain. The learned potential PET-MAD chose each cell's endings and arrangement. Our DFT code then relaxed all but the semiconductor's middle in r²SCAN (PAW, 480 eV). A barrier joins r²SCAN's Fermi level to the bulk's HSE06 band edges through the electrostatic potential in that middle, with spin–orbit coupling in the valence edge. It and the interface energy are means of the cell's two interfaces. The interface energy is against the bulk semiconductor and the strained contact, whose strain energy is the learned potential's, at the chemical potentials given, which are in the middle of any range that is left free, and against the pure element for any added atoms. That with no reservoir has each cell at the potentials that favour it least, of those that the two crystals allow. A relaxation has settled once its forces are under 0.12 eV/Å and the next step promises under 0.03 eV, or once they are under 0.35 eV/Å and two steps have gained under 0.03 eV.", "check_against_measurements": {"summary": "The calculated electron barriers were compared with 84 published values, for cleanly laid metals and a few silicides on 16 semiconductors, and their difference between two semiconductors under one contact was 0.42 eV off (root mean square), or 0.38 eV without two partly finished cases. Diamond, SiC, GaN and ZnO were then set aside, as their barriers had been 0.6 to 1.2 eV off in separate checks of changing the contact, and on the other eleven it was 0.30 eV off, against 0.58 eV for predicting none, with barriers that were 0.16 eV too low on average, and nearly 0.4 eV on ZnS, ZnTe and CdTe. The difference between two contacts on one III–V crystal was worse than predicting none, and so was that between two nitrides or other such compounds on Si or Ge. On Ge, counting a later comparison, six of the seven contacts that were calculated under 0.35 eV measure 0.49 to 0.60. The ordered alloys, InAs, GaSb, AlSb, AlP, BP, BAs, BeTe, CdSe, the polar faces of CdS, compound contacts on any of these but Si and Ge, hole barriers, interface energies and the effect of changing the face are unchecked.", "properties": {"electron barrier": {"bar": "missed, with an error in a change of 0.42 eV, against a bar of 0.40 and 1.50 for predicting no change, once two partly finished cases are counted", "least_change_taken_as_resolved": "0.45 eV"}}, "failed": {"a barrier's change between two contacts on one III–V crystal": "an error in a change of 0.22 eV, against a bar of 0.40 and 0.17 for predicting no change", "a barrier's change between two nitrides or other such compounds on Si or Ge": "an error in a change of 0.36 eV, against a bar of 0.40 and 0.26 for predicting no change"}}, "notes": ["every interface is clean and at 0 K; the search lets the outer 3 to 4 Å of each crystal mix, which for a reactive metal can take up most or all of the contact, as that may be only 11 Å thick", "the search is short and can miss the lowest arrangement, and the barriers have no image lowering or band bending", "the k-mesh is shifted to leave out the zone's centre, so states at a band's very edge aren't sampled; a negative barrier means that the Fermi level lies in the band, and its size is rough", "VASP supplied the band edges' small steps from the k-mesh to the true extrema, and the spin–orbit shift"], "electron_barrier_eV": 0.89, "hole_barrier_eV": 0.68, "hse06_band_gap_eV": 1.57, "interface_energy_J_per_m2": 1.57, "interface_energy_with_no_reservoir_J_per_m2": 1.89, "values_are": "means over the cells", "cells_without_a_result": 0, "barrier_standard_error_eV": 0.08, "barrier_standard_error_is": "from the 0.14 eV by which such a contact's cells usually scatter", "chemical_potentials_against_the_elements_eV": {"Al": -0.27, "Sb": -0.27, "Co": -0.49, "Si": -0.49}, "cells": [{"contact_face": "(110)", "contact_strains_percent": [-0.3, -0.3], "area_angstrom2": 54.0, "formula": "Al24Co40Sb24Si36", "electron_barrier_eV": 0.94, "hole_barrier_eV": 0.63, "interface_energy_J_per_m2": 1.48, "rough_electron_barriers_at_the_semiconductors_upper_and_lower_faces_from_the_field_in_its_middle_eV": [0.83, 1.05], "k_mesh": [4, 4, 1], "largest_force_eV_per_angstrom": 0.041, "relaxation_settled": true, "thickest_mixed_layer_angstrom": 0.0, "contact_atoms": 76, "contact_atoms_over_3.6_angstrom_from_the_semiconductors": 52, "structure_from_the_learned_potential": {"lattice_angstrom": [[4.37, 6.18, 0.0], [-4.37, 6.18, 0.0], [-2.329, -0.63, 40.626]], "species": ["Co", "Co", "Si", "Si", "Si", "Si", "Si", "Si", "Co", "Co", "Si", "Si", "Co", "Co", "Co", "Co", "Si", "Si", "Co", "Co", "Al", "Al", "Sb", "Sb", "Sb", "Sb", "Al", "Al", "Al", "Al", "Sb", "Sb", "Al", "Al", "Sb", "Sb", "Al", "Al", "Sb", "Sb", "Al", "Al", "Sb", "Sb", "Al", "Al", "Sb", "Sb", "Al", "Al", "Sb", "Sb", "Al", "Al", "Sb", "Sb", "Sb", "Sb", "Al", "Al", "Al", "Al", "Sb", "Sb", "Sb", "Sb", "Al", "Al", "Co", "Co", "Si", "Si", "Co", "Co", "Co", "Co", "Si", "Si", "Co", "Co", "Si", "Si", "Si", "Si", "Si", "Si", "Co", "Co", "Co", "Co", "Co", "Co", "Co", "Co", "Si", "Si", "Si", "Si", "Si", "Si", "Si", "Si", "Co", "Co", "Co", "Co", "Co", "Co", "Co", "Co", "Si", "Si", "Si", "Si", "Si", "Si", "Si", "Si", "Co", "Co", "Co", "Co", "Co", "Co"], "cartesian_positions_angstrom": [[2.226, 8.754, -16.424], [-2.144, 8.754, -16.424], [-3.471, 6.9, -16.378], [0.899, 6.9, -16.378], [0.088, 3.213, -15.812], [0.088, 9.393, -15.812], [2.263, 4.783, -15.443], [-2.107, 4.783, -15.443], [0.001, 11.604, -14.9], [0.001, 5.424, -14.9], [3.114, 7.304, -14.807], [-1.256, 7.304, -14.807], [0.96, 1.687, -14.214], [0.96, 7.868, -14.213], [-1.202, 3.261, -13.955], [-1.202, 9.441, -13.954], [0.949, 9.995, -13.404], [0.949, 3.815, -13.404], [2.166, 5.692, -13.397], [-2.204, 5.692, -13.397], [-0.009, 5.958, -12.425], [-0.009, 12.137, -12.424], [2.347, 7.853, -11.98], [-2.024, 7.853, -11.98], [-0.005, 4.694, -9.91], [-0.005, 10.874, -9.91], [-2.2, 3.171, -9.701], [2.17, 3.172, -9.701], [0.005, 6.156, -7.674], [0.005, 12.336, -7.674], [2.191, 7.698, -7.626], [-2.179, 7.698, -7.626], [-2.185, 9.27, -5.463], [-2.185, 3.09, -5.463], [0.0, 10.816, -5.463], [0.0, 4.635, -5.463], [0.0, 0.0, -3.278], [0.0, 6.18, -3.278], [-2.185, 7.725, -3.278], [2.185, 7.725, -3.278], [-2.185, 9.27, -1.092], [-2.185, 3.09, -1.092], [0.0, 10.816, -1.092], [0.0, 4.635, -1.092], [0.0, 0.0, 1.092], [0.0, 6.18, 1.092], [-2.185, 7.725, 1.092], [2.185, 7.725, 1.092], [2.185, 3.09, 3.278], [-2.185, 3.09, 3.278], [0.0, 10.816, 3.278], [0.0, 4.635, 3.278], [0.0, 0.0, 5.463], [0.0, 6.18, 5.463], [-2.185, 7.725, 5.463], [2.185, 7.725, 5.463], [-0.004, 10.8, 7.638], [-0.004, 4.62, 7.639], [2.178, 9.269, 7.645], [-2.192, 9.269, 7.644], [4.354, 6.197, 9.774], [-0.016, 6.196, 9.775], [-2.197, 7.727, 9.837], [2.173, 7.726, 9.837], [-0.086, 10.778, 12.012], [-0.085, 4.594, 12.015], [2.338, 8.744, 12.314], [-2.027, 8.743, 12.314], [-2.304, 4.789, 13.378], [2.068, 4.789, 13.378], [0.797, 6.695, 13.448], [-3.573, 6.695, 13.449], [3.002, 7.21, 14.066], [-1.368, 7.21, 14.066], [0.802, 2.603, 14.26], [0.802, 8.782, 14.263], [-1.426, 3.166, 14.847], [-1.426, 9.347, 14.847], [-0.13, 5.04, 14.913], [-0.129, 11.22, 14.915], [-2.257, 5.663, 15.478], [2.113, 5.663, 15.478], [-0.056, 1.072, 15.878], [-0.056, 7.252, 15.878], [0.752, 3.569, 16.429], [0.752, 9.749, 16.43], [-2.299, 7.893, 16.482], [2.072, 7.893, 16.483], [-1.372, 4.144, 17.122], [-1.372, 10.324, 17.122], [0.811, 5.691, 17.356], [-3.559, 5.691, 17.357], [-0.111, 8.125, 18.017], [-0.111, 1.945, 18.017], [-1.428, 6.269, 18.004], [2.943, 6.269, 18.004], [-2.247, 8.783, 18.592], [2.124, 8.783, 18.592], [-0.058, 4.145, 18.976], [-0.058, 10.325, 18.976], [0.76, 6.655, 19.562], [-3.61, 6.655, 19.562], [2.073, 4.799, 19.565], [-2.297, 4.799, 19.565], [2.997, 7.237, 20.219], [-1.373, 7.237, 20.219], [0.813, 2.6, 20.457], [0.813, 8.781, 20.457], [-0.113, 5.034, 21.108], [-0.113, 11.214, 21.108], [-1.427, 3.18, 21.116], [-1.427, 9.36, 21.116], [-2.241, 5.692, 21.696], [2.129, 5.692, 21.696], [-0.063, 1.056, 22.085], [-0.063, 7.237, 22.085], [0.76, 3.567, 22.67], [0.76, 9.747, 22.671], [-2.296, 7.89, 22.666], [2.074, 7.89, 22.666], [-1.374, 10.324, 23.312], [-1.374, 4.144, 23.312], [-3.555, 5.695, 23.538], [0.815, 5.695, 23.538]]}, "structure_relaxed_in_r2scan": {"lattice_angstrom": [[4.37, 6.18, 0.0], [-4.37, 6.18, 0.0], [-2.317, -0.595, 40.602]], "species": ["Co", "Co", "Si", "Si", "Si", "Si", "Si", "Si", "Co", "Co", "Si", "Si", "Co", "Co", "Co", "Co", "Si", "Si", "Co", "Co", "Al", "Al", "Sb", "Sb", "Sb", "Sb", "Al", "Al", "Al", "Al", "Sb", "Sb", "Al", "Al", "Sb", "Sb", "Al", "Al", "Sb", "Sb", "Al", "Al", "Sb", "Sb", "Al", "Al", "Sb", "Sb", "Al", "Al", "Sb", "Sb", "Al", "Al", "Sb", "Sb", "Sb", "Sb", "Al", "Al", "Al", "Al", "Sb", "Sb", "Sb", "Sb", "Al", "Al", "Co", "Co", "Si", "Si", "Co", "Co", "Co", "Co", "Si", "Si", "Co", "Co", "Si", "Si", "Si", "Si", "Si", "Si", "Co", "Co", "Co", "Co", "Co", "Co", "Co", "Co", "Si", "Si", "Si", "Si", "Si", "Si", "Si", "Si", "Co", "Co", "Co", "Co", "Co", "Co", "Co", "Co", "Si", "Si", "Si", "Si", "Si", "Si", "Si", "Si", "Co", "Co", "Co", "Co", "Co", "Co"], "cartesian_positions_angstrom": [[2.215, 8.732, -16.393], [-2.155, 8.732, -16.393], [-3.475, 6.868, -16.372], [0.896, 6.868, -16.372], [0.064, 3.185, -15.807], [0.064, 9.365, -15.807], [2.263, 4.743, -15.446], [-2.107, 4.743, -15.446], [-0.011, 11.57, -14.885], [-0.011, 5.39, -14.885], [3.1, 7.291, -14.81], [-1.27, 7.291, -14.81], [0.932, 1.655, -14.164], [0.932, 7.835, -14.164], [-1.176, 3.242, -13.887], [-1.176, 9.422, -13.887], [0.965, 9.964, -13.401], [0.965, 3.784, -13.401], [2.165, 5.656, -13.392], [-2.205, 5.656, -13.392], [-0.005, 5.931, -12.447], [-0.005, 12.111, -12.447], [2.394, 7.845, -11.988], [-1.976, 7.845, -11.988], [-0.002, 4.714, -9.915], [-0.002, 10.895, -9.915], [-2.2, 3.181, -9.722], [2.17, 3.181, -9.722], [0.004, 6.172, -7.666], [0.004, 12.352, -7.666], [2.188, 7.719, -7.629], [-2.182, 7.719, -7.629], [-2.185, 9.27, -5.463], [-2.185, 3.09, -5.463], [0.0, 10.816, -5.463], [0.0, 4.635, -5.463], [0.0, 0.0, -3.278], [0.0, 6.18, -3.278], [-2.185, 7.725, -3.278], [2.185, 7.725, -3.278], [-2.185, 9.27, -1.092], [-2.185, 3.09, -1.092], [0.0, 10.816, -1.092], [0.0, 4.635, -1.092], [0.0, 0.0, 1.092], [0.0, 6.18, 1.092], [-2.185, 7.725, 1.092], [2.185, 7.725, 1.092], [2.185, 3.09, 3.278], [-2.185, 3.09, 3.278], [0.0, 10.816, 3.278], [0.0, 4.635, 3.278], [0.0, 0.0, 5.463], [0.0, 6.18, 5.463], [-2.185, 7.725, 5.463], [2.185, 7.725, 5.463], [0.0, 10.797, 7.643], [0.0, 4.617, 7.643], [2.184, 9.256, 7.654], [-2.186, 9.256, 7.654], [4.363, 6.151, 9.832], [-0.007, 6.151, 9.833], [-2.191, 7.7, 9.84], [2.179, 7.7, 9.84], [-0.102, 10.73, 12.103], [-0.102, 4.55, 12.103], [2.362, 8.73, 12.298], [-2.008, 8.73, 12.298], [-2.312, 4.807, 13.374], [2.058, 4.807, 13.374], [0.824, 6.722, 13.438], [-3.546, 6.722, 13.438], [3.039, 7.218, 14.01], [-1.331, 7.218, 14.01], [0.778, 2.644, 14.172], [0.778, 8.824, 14.172], [-1.44, 3.176, 14.841], [-1.44, 9.356, 14.842], [-0.129, 5.046, 14.887], [-0.128, 11.227, 14.887], [-2.249, 5.693, 15.476], [2.121, 5.693, 15.476], [-0.067, 1.073, 15.865], [-0.068, 7.253, 15.865], [0.759, 3.584, 16.409], [0.759, 9.764, 16.409], [-2.304, 7.9, 16.431], [2.067, 7.9, 16.431], [-1.375, 4.151, 17.088], [-1.375, 10.331, 17.088], [0.803, 5.699, 17.349], [-3.567, 5.699, 17.349], [-0.106, 8.143, 17.981], [-0.106, 1.963, 17.981], [-1.43, 6.275, 17.992], [2.94, 6.275, 17.992], [-2.247, 8.789, 18.568], [2.123, 8.789, 18.568], [-0.059, 4.154, 18.962], [-0.059, 10.334, 18.962], [0.757, 6.663, 19.544], [-3.613, 6.663, 19.544], [2.08, 4.795, 19.545], [-2.291, 4.795, 19.545], [2.99, 7.243, 20.19], [-1.38, 7.243, 20.19], [0.806, 2.606, 20.447], [0.806, 8.787, 20.447], [-0.107, 5.054, 21.095], [-0.107, 11.235, 21.095], [-1.426, 3.186, 21.097], [-1.426, 9.366, 21.097], [-2.242, 5.699, 21.678], [2.128, 5.699, 21.678], [-0.065, 1.066, 22.072], [-0.065, 7.246, 22.072], [0.759, 3.577, 22.645], [0.759, 9.757, 22.645], [-2.291, 7.892, 22.66], [2.079, 7.892, 22.66], [-1.38, 10.328, 23.296], [-1.38, 4.148, 23.296], [-3.559, 5.707, 23.539], [0.811, 5.707, 23.539]]}}, {"contact_face": "(110)", "contact_strains_percent": [-0.3, -0.3], "area_angstrom2": 81.0, "formula": "Al38Co60Sb36Si54", "electron_barrier_eV": 0.9, "hole_barrier_eV": 0.67, "interface_energy_J_per_m2": 1.6, "rough_electron_barriers_at_the_semiconductors_upper_and_lower_faces_from_the_field_in_its_middle_eV": [0.98, 0.82], "k_mesh": [4, 4, 1], "largest_force_eV_per_angstrom": 0.058, "relaxation_settled": true, "thickest_mixed_layer_angstrom": 0.0, "contact_atoms": 114, "contact_atoms_over_3.6_angstrom_from_the_semiconductors": 78, "structure_from_the_learned_potential": {"lattice_angstrom": [[4.37, 6.18, 0.0], [-8.74, 6.18, 0.0], [-3.818, 3.403, 40.836]], "species": ["Co", "Si", "Co", "Co", "Si", "Si", "Si", "Si", "Si", "Si", "Si", "Si", "Co", "Co", "Co", "Si", "Si", "Si", "Co", "Co", "Co", "Co", "Co", "Co", "Co", "Si", "Si", "Si", "Co", "Co", "Al", "Al", "Al", "Al", "Sb", "Al", "Sb", "Sb", "Al", "Sb", "Sb", "Sb", "Al", "Al", "Sb", "Sb", "Al", "Al", "Al", "Sb", "Al", "Al", "Al", "Sb", "Sb", "Sb", "Al", "Al", "Al", "Sb", "Sb", "Sb", "Al", "Al", "Al", "Sb", "Sb", "Sb", "Al", "Al", "Al", "Sb", "Sb", "Sb", "Al", "Al", "Al", "Sb", "Sb", "Sb", "Al", "Al", "Al", "Sb", "Sb", "Sb", "Sb", "Sb", "Al", "Al", "Al", "Sb", "Al", "Al", "Sb", "Al", "Sb", "Sb", "Sb", "Sb", "Sb", "Al", "Al", "Al", "Co", "Si", "Si", "Co", "Si", "Co", "Co", "Co", "Co", "Co", "Co", "Co", "Si", "Si", "Si", "Co", "Co", "Co", "Si", "Si", "Si", "Si", "Si", "Si", "Si", "Co", "Si", "Co", "Si", "Co", "Co", "Co", "Co", "Co", "Co", "Co", "Co", "Co", "Co", "Si", "Si", "Si", "Si", "Si", "Si", "Si", "Si", "Si", "Si", "Si", "Si", "Co", "Co", "Co", "Co", "Co", "Co", "Co", "Co", "Co", "Co", "Co", "Co", "Si", "Si", "Si", "Si", "Si", "Si", "Si", "Si", "Si", "Si", "Si", "Si", "Co", "Co", "Co", "Co", "Co", "Co", "Co", "Co", "Co"], "cartesian_positions_angstrom": [[-0.257, 5.011, -16.605], [-2.454, 5.647, -16.601], [-1.721, 9.147, -16.577], [-7.55, 7.087, -16.546], [-3.903, 9.791, -16.532], [-0.996, 1.525, -16.534], [-0.38, 7.254, -16.005], [1.092, 3.124, -15.984], [-6.198, 5.21, -15.978], [-4.015, 3.64, -15.678], [1.853, 5.734, -15.616], [-5.435, 7.812, -15.578], [-4.122, 6.021, -15.114], [1.664, 8.039, -15.072], [-5.577, 10.136, -15.03], [-1.354, 3.68, -15.02], [-2.799, 7.834, -14.979], [-4.245, 11.982, -14.854], [-1.544, 5.908, -14.442], [-2.948, 10.04, -14.326], [-0.062, 1.824, -14.317], [0.663, 4.374, -14.157], [-6.563, 6.46, -14.115], [-0.73, 8.467, -14.082], [-3.204, 4.081, -13.676], [0.389, 6.555, -13.619], [-5.327, 4.627, -13.594], [-6.806, 8.782, -13.518], [-4.628, 8.163, -13.433], [2.585, 6.139, -13.428], [-3.374, 6.163, -12.717], [-4.652, 10.501, -12.679], [-2.837, 2.175, -12.524], [-1.157, 4.365, -12.506], [-2.361, 8.59, -12.129], [1.534, 4.722, -11.94], [-0.39, 1.184, -11.766], [-5.967, 6.976, -11.567], [-2.214, 2.889, -9.993], [-4.182, 4.818, -9.903], [-4.386, 10.789, -9.812], [-0.054, 4.568, -9.806], [-6.489, 9.127, -9.827], [-2.05, 9.557, -9.627], [2.185, 7.718, -7.67], [-2.163, 7.754, -7.664], [4.336, 6.164, -7.637], [-4.345, 6.186, -7.637], [-0.004, 6.21, -7.637], [-6.579, 7.67, -7.6], [-2.185, 9.27, -5.463], [-6.555, 9.27, -5.463], [-2.185, 3.09, -5.463], [-4.37, 4.635, -5.463], [-4.37, 10.816, -5.463], [0.0, 4.635, -5.463], [-4.37, 6.18, -3.278], [-4.37, 12.361, -3.278], [0.0, 6.18, -3.278], [-2.185, 7.725, -3.278], [-6.555, 7.725, -3.278], [2.185, 7.725, -3.278], [-2.185, 9.27, -1.092], [-6.555, 9.27, -1.092], [-2.185, 3.09, -1.092], [-4.37, 4.635, -1.092], [-4.37, 10.816, -1.092], [0.0, 4.635, -1.092], [-4.37, 6.18, 1.092], [-8.74, 6.18, 1.092], [0.0, 6.18, 1.092], [-2.185, 7.725, 1.092], [-6.555, 7.725, 1.092], [2.185, 7.725, 1.092], [-2.185, 9.27, 3.278], [-6.555, 9.27, 3.278], [-2.185, 3.09, 3.278], [-4.37, 4.635, 3.278], [-4.37, 10.816, 3.278], [0.0, 4.635, 3.278], [-4.37, 6.18, 5.463], [-8.74, 6.18, 5.463], [0.0, 6.18, 5.463], [-2.185, 7.725, 5.463], [-6.555, 7.725, 5.463], [2.185, 7.725, 5.463], [-4.403, 10.713, 7.557], [-4.328, 4.594, 7.585], [-2.17, 9.269, 7.648], [2.113, 3.075, 7.668], [-2.143, 3.072, 7.675], [-0.012, 4.684, 7.721], [-4.32, 6.357, 9.558], [-4.389, 12.3, 9.646], [-6.598, 7.67, 9.816], [-0.086, 6.306, 9.868], [2.226, 7.707, 9.896], [-2.2, 7.911, 9.944], [-4.58, 4.79, 11.713], [-4.184, 10.774, 11.944], [-0.487, 5.111, 12.361], [-1.222, 2.138, 12.376], [-7.342, 7.416, 12.488], [-2.06, 8.99, 12.576], [-6.46, 5.299, 13.361], [-3.73, 2.94, 13.406], [2.09, 5.085, 13.453], [0.736, 3.252, 13.475], [-5.051, 7.087, 13.492], [-0.655, 7.328, 13.568], [-5.361, 9.316, 13.976], [1.906, 7.246, 14.126], [-3.925, 5.184, 14.145], [-1.724, 3.684, 14.25], [-4.6, 11.93, 14.249], [-3.146, 7.79, 14.37], [-3.36, 10.078, 14.85], [-1.934, 5.958, 14.872], [-0.449, 1.837, 14.881], [-6.973, 7.444, 14.964], [-1.19, 9.466, 14.986], [0.284, 5.356, 15.022], [1.666, 3.465, 15.518], [-5.671, 5.514, 15.526], [0.18, 7.575, 15.581], [-4.891, 8.12, 15.894], [2.408, 6.03, 15.918], [-3.438, 3.959, 15.926], [-8.089, 6.111, 16.446], [-5.021, 10.421, 16.492], [-0.812, 4.045, 16.483], [-2.106, 2.192, 16.517], [-2.271, 8.159, 16.498], [-3.579, 6.292, 16.527], [-0.971, 6.234, 17.187], [-2.432, 10.366, 17.168], [0.484, 2.117, 17.162], [1.221, 4.691, 17.406], [-0.244, 8.819, 17.43], [-6.071, 6.766, 17.394], [3.204, 6.381, 18.052], [-2.626, 4.315, 18.066], [-4.087, 8.443, 18.053], [1.015, 6.996, 18.058], [-4.817, 4.943, 18.047], [-6.27, 9.058, 18.039], [-1.259, 2.432, 18.636], [-2.722, 6.548, 18.637], [-4.178, 10.676, 18.622], [-0.534, 4.997, 19.029], [-1.994, 9.122, 19.023], [-7.817, 7.061, 19.013], [2.105, 5.069, 19.602], [-3.722, 3.007, 19.616], [-5.179, 7.127, 19.598], [0.795, 3.209, 19.603], [-0.663, 7.329, 19.618], [-6.491, 5.27, 19.603], [-3.884, 5.209, 20.268], [-5.341, 9.332, 20.257], [1.942, 7.273, 20.267], [-1.701, 3.664, 20.508], [-3.156, 7.782, 20.499], [-4.615, 11.905, 20.494], [0.288, 5.352, 21.157], [-1.168, 9.463, 21.158], [-6.995, 7.408, 21.143], [-1.899, 5.966, 21.161], [-3.355, 10.086, 21.15], [-0.445, 1.849, 21.152], [0.195, 7.577, 21.751], [-5.63, 5.508, 21.733], [1.651, 3.46, 21.73], [-3.45, 3.976, 22.148], [-4.902, 8.086, 22.116], [2.376, 6.041, 22.13], [-0.812, 4.044, 22.722], [-2.257, 8.15, 22.715], [-8.092, 6.092, 22.693], [-2.122, 2.183, 22.719], [-3.573, 6.287, 22.709], [-5.036, 10.418, 22.697], [-2.431, 10.356, 23.346], [0.474, 2.123, 23.328], [-0.973, 6.242, 23.371], [-0.232, 8.811, 23.612], [-6.066, 6.74, 23.573], [1.212, 4.706, 23.578]]}, "structure_relaxed_in_r2scan": {"lattice_angstrom": [[4.37, 6.18, 0.0], [-8.74, 6.18, 0.0], [-3.819, 3.402, 40.838]], "species": ["Co", "Si", "Co", "Co", "Si", "Si", "Si", "Si", "Si", "Si", "Si", "Si", "Co", "Co", "Co", "Si", "Si", "Si", "Co", "Co", "Co", "Co", "Co", "Co", "Co", "Si", "Si", "Si", "Co", "Co", "Al", "Al", "Al", "Al", "Sb", "Al", "Sb", "Sb", "Al", "Sb", "Sb", "Sb", "Al", "Al", "Sb", "Sb", "Al", "Al", "Al", "Sb", "Al", "Al", "Al", "Sb", "Sb", "Sb", "Al", "Al", "Al", "Sb", "Sb", "Sb", "Al", "Al", "Al", "Sb", "Sb", "Sb", "Al", "Al", "Al", "Sb", "Sb", "Sb", "Al", "Al", "Al", "Sb", "Sb", "Sb", "Al", "Al", "Al", "Sb", "Sb", "Sb", "Sb", "Sb", "Al", "Al", "Al", "Sb", "Al", "Al", "Sb", "Al", "Sb", "Sb", "Sb", "Sb", "Sb", "Al", "Al", "Al", "Co", "Si", "Si", "Co", "Si", "Co", "Co", "Co", "Co", "Co", "Co", "Co", "Si", "Si", "Si", "Co", "Co", "Co", "Si", "Si", "Si", "Si", "Si", "Si", "Si", "Co", "Si", "Co", "Si", "Co", "Co", "Co", "Co", "Co", "Co", "Co", "Co", "Co", "Co", "Si", "Si", "Si", "Si", "Si", "Si", "Si", "Si", "Si", "Si", "Si", "Si", "Co", "Co", "Co", "Co", "Co", "Co", "Co", "Co", "Co", "Co", "Co", "Co", "Si", "Si", "Si", "Si", "Si", "Si", "Si", "Si", "Si", "Si", "Si", "Si", "Co", "Co", "Co", "Co", "Co", "Co", "Co", "Co", "Co"], "cartesian_positions_angstrom": [[-0.252, 5.017, -16.601], [-2.459, 5.649, -16.615], [-1.714, 9.158, -16.571], [-7.55, 7.093, -16.515], [-3.902, 9.795, -16.531], [-0.998, 1.528, -16.541], [-0.386, 7.273, -16.025], [1.096, 3.137, -15.995], [-6.202, 5.228, -15.972], [-4.009, 3.644, -15.686], [1.853, 5.734, -15.632], [-5.44, 7.812, -15.569], [-4.134, 6.007, -15.114], [1.651, 8.036, -15.079], [-5.584, 10.141, -15.039], [-1.365, 3.698, -15.052], [-2.804, 7.842, -14.988], [-4.238, 11.993, -14.855], [-1.545, 5.929, -14.452], [-2.93, 10.047, -14.315], [-0.096, 1.862, -14.261], [0.671, 4.368, -14.151], [-6.561, 6.47, -14.032], [-0.704, 8.459, -14.053], [-3.205, 4.084, -13.654], [0.39, 6.551, -13.64], [-5.325, 4.611, -13.616], [-6.796, 8.806, -13.53], [-4.616, 8.143, -13.413], [2.6, 6.147, -13.438], [-3.356, 6.17, -12.748], [-4.685, 10.456, -12.698], [-2.735, 2.147, -12.593], [-1.14, 4.368, -12.551], [-2.358, 8.568, -12.133], [1.527, 4.742, -11.952], [-0.37, 1.123, -11.712], [-5.955, 7.049, -11.528], [-2.203, 2.871, -10.043], [-4.208, 4.816, -9.95], [-4.389, 10.742, -9.79], [-0.075, 4.583, -9.8], [-6.538, 9.126, -9.806], [-2.05, 9.531, -9.638], [2.174, 7.743, -7.679], [-2.172, 7.749, -7.657], [4.315, 6.163, -7.642], [-4.363, 6.181, -7.653], [-0.002, 6.223, -7.619], [-6.595, 7.669, -7.582], [-2.185, 9.27, -5.463], [-6.555, 9.27, -5.463], [-2.185, 3.09, -5.463], [-4.37, 4.635, -5.463], [-4.37, 10.816, -5.463], [0.0, 4.635, -5.463], [-4.37, 6.18, -3.278], [-4.37, 12.361, -3.278], [0.0, 6.18, -3.278], [-2.185, 7.725, -3.278], [-6.555, 7.725, -3.278], [2.185, 7.725, -3.278], [-2.185, 9.27, -1.092], [-6.555, 9.27, -1.092], [-2.185, 3.09, -1.092], [-4.37, 4.635, -1.092], [-4.37, 10.816, -1.092], [0.0, 4.635, -1.092], [-4.37, 6.18, 1.092], [-8.74, 6.18, 1.092], [0.0, 6.18, 1.092], [-2.185, 7.725, 1.092], [-6.555, 7.725, 1.092], [2.185, 7.725, 1.092], [-2.185, 9.27, 3.278], [-6.555, 9.27, 3.278], [-2.185, 3.09, 3.278], [-4.37, 4.635, 3.278], [-4.37, 10.816, 3.278], [0.0, 4.635, 3.278], [-4.37, 6.18, 5.463], [-8.74, 6.18, 5.463], [0.0, 6.18, 5.463], [-2.185, 7.725, 5.463], [-6.555, 7.725, 5.463], [2.185, 7.725, 5.463], [-4.389, 10.722, 7.558], [-4.33, 4.615, 7.6], [-2.161, 9.269, 7.656], [2.131, 3.069, 7.676], [-2.15, 3.075, 7.676], [-0.005, 4.67, 7.701], [-4.325, 6.365, 9.59], [-4.358, 12.308, 9.649], [-6.583, 7.711, 9.863], [-0.056, 6.288, 9.863], [2.243, 7.709, 9.897], [-2.178, 7.892, 9.942], [-4.56, 4.726, 11.698], [-4.153, 10.775, 11.934], [-0.5, 5.114, 12.382], [-1.222, 2.138, 12.377], [-7.395, 7.38, 12.534], [-2.07, 8.977, 12.564], [-6.416, 5.291, 13.335], [-3.72, 2.934, 13.427], [2.1, 5.082, 13.442], [0.738, 3.264, 13.476], [-5.056, 7.108, 13.477], [-0.658, 7.33, 13.549], [-5.356, 9.313, 13.93], [1.901, 7.229, 14.08], [-3.931, 5.176, 14.124], [-1.722, 3.704, 14.225], [-4.6, 11.95, 14.221], [-3.143, 7.784, 14.348], [-3.377, 10.094, 14.854], [-1.934, 5.972, 14.887], [-0.453, 1.836, 14.879], [-6.955, 7.468, 14.952], [-1.197, 9.475, 14.941], [0.276, 5.352, 14.999], [1.675, 3.472, 15.523], [-5.678, 5.532, 15.519], [0.191, 7.573, 15.578], [-4.895, 8.137, 15.893], [2.4, 6.041, 15.907], [-3.447, 3.956, 15.927], [-8.092, 6.118, 16.432], [-5.032, 10.426, 16.478], [-0.8, 4.038, 16.483], [-2.11, 2.191, 16.487], [-2.264, 8.159, 16.494], [-3.593, 6.291, 16.498], [-0.976, 6.241, 17.159], [-2.439, 10.372, 17.131], [0.484, 2.122, 17.142], [1.222, 4.706, 17.409], [-0.255, 8.83, 17.422], [-6.076, 6.779, 17.393], [3.209, 6.386, 18.035], [-2.618, 4.316, 18.048], [-4.077, 8.439, 18.035], [1.011, 7.003, 18.055], [-4.824, 4.946, 18.044], [-6.271, 9.066, 18.043], [-1.261, 2.436, 18.628], [-2.725, 6.546, 18.627], [-4.179, 10.678, 18.613], [-0.536, 5.005, 19.025], [-1.998, 9.13, 19.018], [-7.818, 7.065, 19.009], [2.108, 5.074, 19.6], [-3.722, 3.012, 19.609], [-5.179, 7.13, 19.591], [0.785, 3.207, 19.594], [-0.673, 7.325, 19.608], [-6.501, 5.262, 19.595], [-3.889, 5.217, 20.252], [-5.344, 9.34, 20.24], [1.938, 7.282, 20.252], [-1.706, 3.676, 20.512], [-3.158, 7.79, 20.498], [-4.618, 11.918, 20.495], [0.299, 5.356, 21.155], [-1.155, 9.463, 21.156], [-6.984, 7.412, 21.138], [-1.902, 5.97, 21.158], [-3.358, 10.09, 21.142], [-0.448, 1.856, 21.149], [0.195, 7.583, 21.747], [-5.632, 5.513, 21.723], [1.647, 3.466, 21.726], [-3.448, 3.982, 22.147], [-4.901, 8.089, 22.108], [2.377, 6.049, 22.131], [-0.81, 4.051, 22.716], [-2.254, 8.157, 22.705], [-8.094, 6.098, 22.681], [-2.126, 2.188, 22.73], [-3.579, 6.286, 22.716], [-5.044, 10.413, 22.694], [-2.436, 10.367, 23.332], [0.467, 2.129, 23.321], [-0.976, 6.246, 23.364], [-0.23, 8.823, 23.63], [-6.063, 6.747, 23.58], [1.208, 4.72, 23.599]]}}, {"contact_face": "(110)", "contact_strains_percent": [-0.3, -0.3], "area_angstrom2": 81.0, "formula": "Al41Co59Sb39Si54", "electron_barrier_eV": 0.84, "hole_barrier_eV": 0.74, "interface_energy_J_per_m2": 1.65, "k_mesh": [4, 4, 1], "largest_force_eV_per_angstrom": 0.044, "relaxation_settled": true, "thickest_mixed_layer_angstrom": 0.0, "contact_atoms": 113, "contact_atoms_over_3.6_angstrom_from_the_semiconductors": 78, "structure_from_the_learned_potential": {"lattice_angstrom": [[4.37, 6.18, 0.0], [-8.74, 6.18, 0.0], [-5.159, -0.516, 43.184]], "species": ["Co", "Co", "Si", "Co", "Si", "Si", "Si", "Si", "Si", "Si", "Si", "Si", "Co", "Co", "Co", "Si", "Si", "Si", "Co", "Co", "Co", "Co", "Co", "Co", "Co", "Si", "Si", "Co", "Si", "Al", "Al", "Al", "Sb", "Al", "Sb", "Sb", "Sb", "Al", "Sb", "Al", "Al", "Sb", "Al", "Sb", "Al", "Sb", "Sb", "Al", "Sb", "Al", "Sb", "Al", "Sb", "Al", "Al", "Al", "Al", "Sb", "Sb", "Sb", "Al", "Al", "Al", "Sb", "Sb", "Sb", "Al", "Al", "Al", "Sb", "Sb", "Sb", "Al", "Al", "Al", "Sb", "Sb", "Sb", "Al", "Al", "Al", "Sb", "Sb", "Sb", "Al", "Al", "Al", "Sb", "Sb", "Sb", "Sb", "Al", "Sb", "Al", "Sb", "Al", "Al", "Al", "Sb", "Sb", "Al", "Sb", "Sb", "Sb", "Al", "Sb", "Al", "Al", "Al", "Co", "Si", "Si", "Co", "Co", "Si", "Co", "Co", "Co", "Co", "Co", "Co", "Si", "Si", "Si", "Co", "Co", "Co", "Si", "Si", "Si", "Si", "Si", "Si", "Si", "Si", "Co", "Co", "Si", "Co", "Co", "Co", "Co", "Co", "Co", "Co", "Co", "Co", "Co", "Si", "Si", "Si", "Si", "Si", "Si", "Si", "Si", "Si", "Si", "Si", "Si", "Co", "Co", "Co", "Co", "Co", "Co", "Co", "Co", "Co", "Co", "Co", "Co", "Si", "Si", "Si", "Si", "Si", "Si", "Si", "Si", "Si", "Si", "Si", "Si", "Co", "Co", "Co", "Co", "Co", "Co", "Co", "Co", "Co"], "cartesian_positions_angstrom": [[-5.505, 6.261, -18.81], [1.763, 4.211, -18.781], [-1.89, 1.534, -18.776], [0.297, 8.339, -18.747], [-3.338, 5.632, -18.751], [-4.782, 9.776, -18.73], [-6.888, 8.171, -18.23], [0.402, 6.101, -18.18], [-5.408, 4.024, -18.163], [-0.343, 3.517, -17.839], [-1.796, 7.627, -17.814], [-7.632, 5.546, -17.78], [-0.207, 1.153, -17.331], [-1.662, 5.297, -17.299], [-3.074, 9.434, -17.297], [-4.437, 7.602, -17.236], [2.813, 5.522, -17.158], [-3.001, 3.476, -17.088], [-4.324, 5.35, -16.568], [1.553, 7.434, -16.547], [-5.697, 9.541, -16.52], [-6.447, 6.946, -16.446], [0.784, 4.846, -16.344], [-0.715, 8.963, -16.193], [-2.709, 7.206, -15.784], [-6.433, 4.724, -15.776], [1.093, 2.506, -15.758], [-1.028, 3.072, -15.741], [-0.485, 6.678, -15.728], [-0.925, 0.826, -15.054], [-4.984, 7.866, -14.742], [-3.121, 2.57, -14.518], [-4.38, 10.602, -14.37], [-2.132, 8.773, -14.219], [-3.32, 5.336, -14.214], [-0.32, 4.654, -13.99], [-6.544, 7.755, -12.306], [4.351, 6.173, -12.2], [2.061, 7.68, -12.093], [-4.324, 6.335, -11.884], [-0.057, 6.154, -11.741], [-2.106, 7.86, -11.732], [-6.504, 9.185, -9.973], [-4.413, 10.881, -9.919], [-2.23, 3.03, -9.854], [-4.314, 4.691, -9.796], [0.005, 4.477, -9.737], [-2.175, 9.45, -9.672], [-6.547, 7.731, -7.7], [4.359, 6.185, -7.665], [2.163, 7.704, -7.653], [-0.008, 6.153, -7.633], [-2.168, 7.743, -7.625], [-4.354, 6.218, -7.606], [-2.185, 9.27, -5.463], [-6.555, 9.27, -5.463], [-2.185, 3.09, -5.463], [-4.37, 4.635, -5.463], [-4.37, 10.816, -5.463], [0.0, 4.635, -5.463], [-4.37, 6.18, -3.278], [-4.37, 12.361, -3.278], [0.0, 6.18, -3.278], [-2.185, 7.725, -3.278], [-6.555, 7.725, -3.278], [2.185, 7.725, -3.278], [-2.185, 9.27, -1.092], [-6.555, 9.27, -1.092], [-2.185, 3.09, -1.092], [-4.37, 4.635, -1.092], [-4.37, 10.816, -1.092], [0.0, 4.635, -1.092], [-4.37, 6.18, 1.092], [-8.74, 6.18, 1.092], [0.0, 6.18, 1.092], [-2.185, 7.725, 1.092], [-6.555, 7.725, 1.092], [2.185, 7.725, 1.092], [-2.185, 9.27, 3.278], [-6.555, 9.27, 3.278], [-2.185, 3.09, 3.278], [-4.37, 4.635, 3.278], [-4.37, 10.816, 3.278], [0.0, 4.635, 3.278], [-4.37, 6.18, 5.463], [-8.74, 6.18, 5.463], [0.0, 6.18, 5.463], [-2.185, 7.725, 5.463], [-6.555, 7.725, 5.463], [2.185, 7.725, 5.463], [-4.375, 10.764, 7.59], [-2.186, 3.166, 7.595], [-4.419, 4.588, 7.61], [-2.207, 9.205, 7.672], [0.046, 4.642, 7.68], [-6.553, 9.238, 7.683], [0.044, 0.184, 9.536], [-4.46, 6.156, 9.734], [-2.183, 1.665, 9.813], [-2.252, 7.63, 9.84], [0.01, 6.188, 9.862], [-6.517, 7.804, 9.961], [-4.43, 11.183, 11.839], [-4.81, 4.592, 11.934], [-1.238, 2.955, 11.995], [0.479, 5.09, 12.362], [-1.999, 8.431, 12.4], [0.64, 8.248, 12.606], [-6.902, 7.201, 12.737], [-2.466, 10.907, 13.426], [-2.288, 4.997, 13.536], [-0.804, 0.862, 13.569], [0.422, 2.728, 13.625], [-0.945, 6.78, 13.647], [-3.933, 9.153, 13.654], [-3.539, 6.981, 14.175], [-2.133, 2.796, 14.22], [-5.03, 11.053, 14.295], [1.514, 6.394, 14.395], [-4.29, 4.385, 14.434], [-5.814, 8.443, 14.505], [-5.571, 6.176, 14.913], [1.709, 4.099, 15.004], [0.238, 8.228, 15.086], [-1.945, 8.831, 15.085], [-7.759, 6.777, 15.118], [-0.491, 4.7, 15.172], [-3.242, 10.731, 15.642], [-1.857, 6.608, 15.681], [-0.383, 2.491, 15.703], [-2.59, 4.048, 16.051], [-4.053, 8.136, 16.052], [3.233, 6.105, 16.071], [-5.22, 3.974, 16.59], [0.615, 6.019, 16.614], [-3.917, 5.836, 16.639], [1.91, 7.884, 16.652], [-6.674, 8.087, 16.638], [-5.365, 9.95, 16.665], [0.771, 3.832, 17.324], [-6.512, 5.889, 17.297], [-0.682, 7.957, 17.307], [-1.414, 5.378, 17.558], [0.041, 1.25, 17.564], [-2.87, 9.489, 17.532], [-3.403, 3.692, 18.193], [2.423, 5.756, 18.203], [-4.855, 7.808, 18.199], [-1.214, 3.076, 18.198], [-4.123, 11.307, 18.181], [-2.669, 7.194, 18.185], [1.061, 7.642, 18.776], [-6.217, 9.701, 18.776], [-4.765, 5.577, 18.761], [0.335, 5.072, 19.168], [-6.948, 7.124, 19.161], [-1.125, 9.193, 19.156], [-2.308, 5.004, 19.746], [-0.848, 0.882, 19.751], [-3.761, 9.122, 19.743], [-0.996, 6.862, 19.746], [0.464, 2.738, 19.754], [-2.451, 10.978, 19.744], [-5.054, 11.036, 20.402], [-3.6, 6.919, 20.404], [-2.142, 2.802, 20.402], [1.502, 6.407, 20.642], [-5.781, 8.463, 20.641], [-4.328, 4.348, 20.636], [-0.488, 4.724, 21.296], [-7.771, 6.779, 21.292], [-1.947, 8.843, 21.286], [1.702, 4.099, 21.302], [-5.584, 6.162, 21.295], [0.243, 8.224, 21.289], [-0.395, 2.5, 21.88], [-3.31, 10.734, 21.879], [-1.853, 6.614, 21.876], [3.249, 6.09, 22.264], [-4.039, 8.147, 22.282], [-2.578, 4.034, 22.273], [0.608, 6.028, 22.862], [-6.678, 8.091, 22.859], [-5.226, 3.977, 22.845], [1.92, 7.895, 22.841], [-5.364, 9.936, 22.857], [-3.912, 5.828, 22.852], [-6.509, 5.89, 23.486], [-0.685, 7.956, 23.465], [0.782, 3.828, 23.49], [0.038, 1.255, 23.712], [-2.874, 9.494, 23.722], [-1.42, 5.375, 23.723]]}, "structure_relaxed_in_r2scan": {"lattice_angstrom": [[4.37, 6.18, 0.0], [-8.74, 6.18, 0.0], [-5.161, -0.532, 43.228]], "species": ["Co", "Co", "Si", "Co", "Si", "Si", "Si", "Si", "Si", "Si", "Si", "Si", "Co", "Co", "Co", "Si", "Si", "Si", "Co", "Co", "Co", "Co", "Co", "Co", "Co", "Si", "Si", "Co", "Si", "Al", "Al", "Al", "Sb", "Al", "Sb", "Sb", "Sb", "Al", "Sb", "Al", "Al", "Sb", "Al", "Sb", "Al", "Sb", "Sb", "Al", "Sb", "Al", "Sb", "Al", "Sb", "Al", "Al", "Al", "Al", "Sb", "Sb", "Sb", "Al", "Al", "Al", "Sb", "Sb", "Sb", "Al", "Al", "Al", "Sb", "Sb", "Sb", "Al", "Al", "Al", "Sb", "Sb", "Sb", "Al", "Al", "Al", "Sb", "Sb", "Sb", "Al", "Al", "Al", "Sb", "Sb", "Sb", "Sb", "Al", "Sb", "Al", "Sb", "Al", "Al", "Al", "Sb", "Sb", "Al", "Sb", "Sb", "Sb", "Al", "Sb", "Al", "Al", "Al", "Co", "Si", "Si", "Co", "Co", "Si", "Co", "Co", "Co", "Co", "Co", "Co", "Si", "Si", "Si", "Co", "Co", "Co", "Si", "Si", "Si", "Si", "Si", "Si", "Si", "Si", "Co", "Co", "Si", "Co", "Co", "Co", "Co", "Co", "Co", "Co", "Co", "Co", "Co", "Si", "Si", "Si", "Si", "Si", "Si", "Si", "Si", "Si", "Si", "Si", "Si", "Co", "Co", "Co", "Co", "Co", "Co", "Co", "Co", "Co", "Co", "Co", "Co", "Si", "Si", "Si", "Si", "Si", "Si", "Si", "Si", "Si", "Si", "Si", "Si", "Co", "Co", "Co", "Co", "Co", "Co", "Co", "Co", "Co"], "cartesian_positions_angstrom": [[-5.502, 6.265, -18.835], [1.746, 4.234, -18.812], [-1.897, 1.554, -18.826], [0.29, 8.367, -18.766], [-3.33, 5.661, -18.815], [-4.783, 9.806, -18.781], [-6.882, 8.178, -18.281], [0.387, 6.119, -18.224], [-5.419, 4.031, -18.203], [-0.357, 3.539, -17.889], [-1.798, 7.656, -17.847], [-7.624, 5.557, -17.832], [-0.19, 1.176, -17.394], [-1.679, 5.334, -17.32], [-3.085, 9.451, -17.319], [-4.431, 7.612, -17.286], [2.807, 5.533, -17.222], [-2.997, 3.482, -17.139], [-4.312, 5.365, -16.575], [1.543, 7.43, -16.583], [-5.698, 9.559, -16.556], [-6.435, 6.956, -16.476], [0.747, 4.857, -16.369], [-0.75, 9.004, -16.18], [-2.725, 7.184, -15.782], [-6.449, 4.752, -15.822], [1.107, 2.514, -15.824], [-1.012, 3.082, -15.768], [-0.485, 6.707, -15.772], [-0.886, 0.826, -15.173], [-4.982, 7.904, -14.792], [-3.096, 2.549, -14.566], [-4.41, 10.68, -14.342], [-2.199, 8.816, -14.264], [-3.395, 5.277, -14.219], [-0.392, 4.681, -14.021], [-6.525, 7.756, -12.3], [4.377, 6.13, -12.112], [2.098, 7.686, -12.116], [-4.316, 6.31, -11.881], [-0.043, 6.17, -11.76], [-2.107, 7.855, -11.773], [-6.493, 9.179, -9.964], [-4.394, 10.859, -9.843], [-2.21, 3.018, -9.861], [-4.305, 4.67, -9.782], [0.016, 4.489, -9.748], [-2.16, 9.414, -9.678], [-6.54, 7.73, -7.687], [4.369, 6.19, -7.642], [2.173, 7.706, -7.646], [0.004, 6.149, -7.641], [-2.159, 7.735, -7.615], [-4.346, 6.207, -7.615], [-2.185, 9.27, -5.463], [-6.555, 9.27, -5.463], [-2.185, 3.09, -5.463], [-4.37, 4.635, -5.463], [-4.37, 10.816, -5.463], [0.0, 4.635, -5.463], [-4.37, 6.18, -3.278], [-4.37, 12.361, -3.278], [0.0, 6.18, -3.278], [-2.185, 7.725, -3.278], [-6.555, 7.725, -3.278], [2.185, 7.725, -3.278], [-2.185, 9.27, -1.092], [-6.555, 9.27, -1.092], [-2.185, 3.09, -1.092], [-4.37, 4.635, -1.092], [-4.37, 10.816, -1.092], [0.0, 4.635, -1.092], [-4.37, 6.18, 1.092], [-8.74, 6.18, 1.092], [0.0, 6.18, 1.092], [-2.185, 7.725, 1.092], [-6.555, 7.725, 1.092], [2.185, 7.725, 1.092], [-2.185, 9.27, 3.278], [-6.555, 9.27, 3.278], [-2.185, 3.09, 3.278], [-4.37, 4.635, 3.278], [-4.37, 10.816, 3.278], [0.0, 4.635, 3.278], [-4.37, 6.18, 5.463], [-8.74, 6.18, 5.463], [0.0, 6.18, 5.463], [-2.185, 7.725, 5.463], [-6.555, 7.725, 5.463], [2.185, 7.725, 5.463], [-4.364, 10.794, 7.608], [-2.195, 3.172, 7.594], [-4.423, 4.599, 7.604], [-2.209, 9.208, 7.682], [0.041, 4.641, 7.661], [-6.538, 9.251, 7.688], [0.066, 0.219, 9.57], [-4.466, 6.146, 9.748], [-2.179, 1.678, 9.804], [-2.242, 7.61, 9.843], [0.034, 6.166, 9.868], [-6.49, 7.842, 9.977], [-4.462, 11.129, 11.81], [-4.886, 4.55, 11.917], [-1.24, 2.971, 11.996], [0.5, 5.061, 12.353], [-2.027, 8.375, 12.42], [0.616, 8.301, 12.621], [-6.934, 7.179, 12.754], [-2.504, 10.882, 13.394], [-2.27, 5.012, 13.583], [-0.822, 0.861, 13.557], [0.417, 2.724, 13.622], [-0.9, 6.753, 13.628], [-3.974, 9.139, 13.647], [-3.517, 6.989, 14.16], [-2.132, 2.823, 14.187], [-5.042, 11.075, 14.277], [1.51, 6.38, 14.37], [-4.287, 4.385, 14.41], [-5.827, 8.429, 14.507], [-5.563, 6.163, 14.935], [1.705, 4.089, 15.015], [0.241, 8.231, 15.096], [-1.948, 8.839, 15.043], [-7.758, 6.776, 15.103], [-0.49, 4.705, 15.161], [-3.248, 10.724, 15.636], [-1.846, 6.62, 15.688], [-0.391, 2.49, 15.706], [-2.582, 4.048, 16.061], [-4.045, 8.132, 16.057], [3.238, 6.116, 16.075], [-5.224, 3.979, 16.59], [0.61, 6.031, 16.618], [-3.909, 5.843, 16.618], [1.914, 7.9, 16.632], [-6.68, 8.091, 16.646], [-5.356, 9.957, 16.638], [0.774, 3.836, 17.304], [-6.514, 5.883, 17.268], [-0.682, 7.963, 17.282], [-1.412, 5.374, 17.565], [0.043, 1.249, 17.566], [-2.866, 9.486, 17.536], [-3.41, 3.699, 18.186], [2.412, 5.76, 18.189], [-4.866, 7.814, 18.191], [-1.212, 3.078, 18.205], [-4.122, 11.307, 18.18], [-2.669, 7.198, 18.189], [1.059, 7.647, 18.773], [-6.216, 9.706, 18.772], [-4.766, 5.583, 18.757], [0.334, 5.075, 19.168], [-6.945, 7.125, 19.162], [-1.125, 9.196, 19.157], [-2.31, 5.009, 19.747], [-0.849, 0.884, 19.749], [-3.763, 9.126, 19.742], [-0.988, 6.879, 19.741], [0.474, 2.75, 19.747], [-2.442, 10.994, 19.739], [-5.052, 11.035, 20.391], [-3.599, 6.919, 20.396], [-2.142, 2.799, 20.396], [1.502, 6.404, 20.65], [-5.781, 8.461, 20.651], [-4.327, 4.347, 20.644], [-0.503, 4.729, 21.293], [-7.786, 6.786, 21.296], [-1.96, 8.849, 21.291], [1.702, 4.104, 21.299], [-5.585, 6.166, 21.296], [0.242, 8.226, 21.291], [-0.394, 2.502, 21.878], [-3.309, 10.736, 21.875], [-1.857, 6.613, 21.872], [3.248, 6.096, 22.265], [-4.042, 8.152, 22.283], [-2.585, 4.037, 22.275], [0.606, 6.029, 22.851], [-6.677, 8.091, 22.858], [-5.229, 3.979, 22.844], [1.927, 7.903, 22.855], [-5.363, 9.95, 22.868], [-3.91, 5.841, 22.865], [-6.506, 5.894, 23.484], [-0.69, 7.95, 23.466], [0.785, 3.826, 23.478], [0.039, 1.261, 23.741], [-2.88, 9.491, 23.744], [-1.421, 5.372, 23.738]]}}], "notes_on_the_results": {"notes": ["the search could add or remove atoms at the chemical potentials given, as if from a reservoir, and the interface energy includes what that gained; had the two crystals been their only source, with pure elements left over, the same cells would give 1.89 J/m², or less if those elements reacted in turn"]}, "run_times": ["structure search with the learned potential PET-MAD, 4 runs (124 to 193 atoms): 815 to 1,490 s each on 16 vCPUs (AMD EPYC).", "r²SCAN relaxation in our DFT code, 3 runs (124 to 193 atoms): 118 to 382 s each on 16 vCPUs (AMD EPYC).", "r²SCAN single point in our DFT code (124 atoms): 672 s on 16 vCPUs (AMD EPYC).", "r²SCAN single point in our DFT code, 2 runs (188 to 193 atoms): 300 to 354 s each on 60 vCPUs (AMD EPYC)."]}